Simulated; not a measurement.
{"formula": "Hf2Ni2GaBi", "space_group": "I-42d", "property": "Seebeck coefficient against doping and temperature", "of": {"carriers": "holes"}, "method": {"name": "Boltzmann equation at a constant relaxation time, on HSE06's bands with spin–orbit coupling, as our own script fitted them to its levels and r²SCAN's", "program": "The DFT code and BoltzTraP2 26.3.1", "known_error": "In our tests on 16 doped crystals with gaps under 1 eV in r²SCAN, it missed 66 measured coefficients by 20 μV/K in the median, and nine in ten by under 70."}, "notes": ["BoltzTraP2 interpolated the bands from 214 k-points that symmetry leaves distinct, and misses further points near the edges by about 3 meV.", "The undoped values hang on the gap, and the coefficient above all on the assumption that electrons and holes have the same relaxation time. At 300 K they hold only for a perfect crystal, since a real one's defects can outnumber so few carriers.", "Each mass is that of one parabolic band with as many holes and the same conductivity or Seebeck coefficient. Those are of the holes alone, and count the undoped crystal's own among them.", "The values without an axis are for grains of all orientations side by side.", "While one sign of carrier conducts, the coefficient depends on how the relaxation time changes with energy, and not on its length. The second set of values has scattering in proportion to the density of states, which in doped crystals missed measurements by more, nearly always falling short, and sometimes had the wrong sign.", "The highest power factor is sought among the dopings of 10¹⁷ to 10²¹ per cm³ that give the coefficient the carriers' own sign, and leave the Fermi level within 0.5 eV of the gap.", "Doping only moves the Fermi level in the static crystal's bands, which is crude at 10²¹ per cm³. Phonon drag and polarons are left out, and whether the crystal can be so doped or so heated isn't calculated.", "The remaining notes are on the crystal's structure and ground state.", "Without spin–orbit coupling, the gap in r²SCAN of a compound of Pb, Bi or Po can be far wider than the real one, as it is in PbTe and Bi₂Te₃."], "caution": "Some of these results are doubtful; see the notes after them.", "structure": {"cell": {"a": 6.039, "c": 12.025}, "sites": [["Hf", "8c", 0, 0, 0.2408], ["Ni", "8d", 0.2415, 0.25, 0.125], ["Ga", "4a", 0, 0, 0], ["Bi", "4b", 0, 0, 0.5]], "relaxed_in": "r²SCAN", "starting_structure": "a calculated one from the Open Quantum Materials Database"}, "values": {"net_doping_per_cm3": [1e+18, 1e+19, 1e+20, 1e+21], "seebeck_coefficient_microvolt_per_K": {"300 K": [560, 366, 193, 57], "600 K": [33, 428, 277, 104], "900 K": [-84, 55, 301, 138]}, "seebeck_coefficient_with_scattering_by_density_of_states_microvolt_per_K": {"300 K": [468, 276, 125, 33], "600 K": [-216, 292, 212, 62], "900 K": [-196, -121, 213, 86]}, "seebeck_coefficient_by_axis_microvolt_per_K": {"a": {"300 K": [562, 367, 194, 57], "600 K": [-13, 422, 279, 105], "900 K": [-104, 32, 301, 140]}, "c": {"300 K": [558, 364, 192, 55], "600 K": [156, 440, 275, 101], "900 K": [-31, 111, 303, 135]}}, "conductivity_over_relaxation_time_1e18_per_ohm_m_s": {"300 K": [0.031, 0.31, 3.1, 35], "600 K": [0.13, 0.34, 3.3, 33], "900 K": [1.0, 1.0, 3.3, 30]}, "conductivity_over_relaxation_time_by_axis_1e18_per_ohm_m_s": {"a": {"300 K": [0.031, 0.31, 3.1, 35], "600 K": [0.14, 0.34, 3.3, 33], "900 K": [1.1, 1.1, 3.3, 30]}, "c": {"300 K": [0.032, 0.31, 3.2, 34], "600 K": [0.1, 0.34, 3.3, 32], "900 K": [0.85, 0.88, 3.2, 29]}}, "undoped_seebeck_coefficient_microvolt_per_K": {"300 K": -273, "600 K": -137, "900 K": -98}, "undoped_seebeck_coefficient_with_scattering_by_density_of_states_microvolt_per_K": {"300 K": -587, "600 K": -295, "900 K": -202}, "undoped_seebeck_coefficient_by_axis_microvolt_per_K": {"a": {"300 K": -380, "600 K": -174, "900 K": -118}, "c": {"300 K": 201, "600 K": -24, "900 K": -47}}, "undoped_conductivity_over_relaxation_time_1e18_per_ohm_m_s": {"300 K": 0.00067, "600 K": 0.13, "900 K": 1.0}, "undoped_conductivity_over_relaxation_time_by_axis_1e18_per_ohm_m_s": {"a": {"300 K": 0.00082, "600 K": 0.15, "900 K": 1.1}, "c": {"300 K": 0.00037, "600 K": 0.099, "900 K": 0.86}}, "undoped_carriers_of_each_sign_per_cm3": {"300 K": 6800000000000000.0, "600 K": 1.4e+18, "900 K": 1.2e+19}, "fermi_level_below_the_valence_band_top_eV": {"300 K": [-0.09, -0.03, 0.04, 0.2], "600 K": [-0.22, -0.13, -0.01, 0.19], "900 K": [-0.24, -0.21, -0.07, 0.16]}, "conductivity_mass_in_electron_masses": {"300 K": [0.91, 0.91, 0.9, 0.81], "600 K": [0.87, 0.87, 0.86, 0.86], "900 K": [0.9, 0.9, 0.9, 0.95]}, "seebeck_mass_in_electron_masses": {"300 K": [1.7, 1.7, 1.9, 1.9], "600 K": [2.0, 2.0, 2.0, 1.9], "900 K": [1.9, 1.9, 1.9, 1.8]}, "highest_power_factor_over_relaxation_time_1e10_W_per_m_K2_s": {"300 K": 15, "600 K": 38, "900 K": 58}, "doping_at_that_power_factor_per_cm3": {"300 K": 3e+20, "600 K": 5e+20, "900 K": 7e+20}, "seebeck_coefficient_at_that_power_factor_microvolt_per_K": {"300 K": 115, "600 K": 146, "900 K": 161}, "gap_of_these_bands_eV": 0.42}, "ground_state": {"method": "r²SCAN", "program": "dft", "energy_above_hull_meV_per_atom": 0, "magnetic_order": "none"}, "notes_on_the_results": {"notes": ["The bands are r²SCAN's, corrected by a fit to HSE06's own levels at 35 k-points. Near the edges the fit misses a point that is left out of it by about 4 meV, on average.", "The bands have a gap of 0.42 eV, against a gap of 0.43 eV in r²SCAN with spin–orbit coupling. HSE06 was made self-consistent on a thin k-mesh, which can widen a narrow gap by about 0.05 eV.", "Within 0.3 eV of their top, the valence bands have maxima at Γ (one valley) and at Γ (one valley, shared by 2 bands, 0.06 eV lower).", "The undoped crystal's own electrons and holes change the coefficient by 10 μV/K or more up to 10¹⁹ per cm³ at 600 K and up to 10²⁰ at 900 K, and the second set's often at heavier doping and lower temperature too. Those values, of which some even have their sign reversed, hang on the gap, and on giving electrons and holes the same relaxation time."]}, "run_times": {"this_property": ["r²SCAN+SOC single point with band energies, 7 runs (12 atoms, 5×5×5 k-mesh): from 19 s (bands at 12 k-points) to 61 s (bands at 55 k-points) on 16 vCPUs, summing to 5.8 min.", "Gaussian-process model of a hybrid's correction to the bands, 3 runs: 2 to 3 s each on 4 vCPUs (Intel Xeon), summing to 7 s.", "HSE06+SOC single point with band energies, 4 runs (12 atoms, 16 k-points, light settings): from 94 s (bands at 6 k-points) to 5.1 min (bands at 9 k-points) on 32 vCPUs, summing to 12 min.", "BoltzTraP2, band interpolation and Boltzmann transport (12 atoms, 20 bands, 214 irreducible k-points): 10 s on 4 vCPUs (Intel Xeon).", "BoltzTraP2, band interpolation and search for valleys (12 atoms, 20 bands, 214 irreducible k-points): 5 s on 4 vCPUs (Intel Xeon).", "Together these used 7.9 vCPU-hours."]}}